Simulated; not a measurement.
{"film": "amorphous Nb₂O₅", "guest": "Cd", "charge": "+2", "method": "Plane-wave PAW DFT in our DFT code, at Γ, in fixed periodic cells with one added atom of the guest. Many starts were proposed by a learned potential, and r²SCAN found every structure here, with a cutoff of 330 eV, coarse grids and a held total spin. Energies are single points at those structures, with a free spin and the program's search for lower electronic states, in r²SCAN, r²SCAN+rVV10 and PBEsol at 570 eV, and in HSE06 and DD-PBE0 at 510 eV. (The cutoffs are smooth, and the program's warnings quote their upper ends, 10% higher.) Another method may prefer another site, spin or path than r²SCAN's. DD-PBE0 is PBE0 with 1/ε∞ of exact exchange, here 0.21. A full shell with a wide gap was tested for a magnetic state only in r²SCAN. There is no spin–orbit coupling, and no thermal or zero-point term. A cell's highest filled and lowest empty Kohn–Sham levels are given where they lie at the guest, shifted for its images, which can put them outside the gap.", "cells": "The film is modelled by 6 periodic cells, with no surface, which were chosen from 8 for a low energy and a wide gap. First the learned potential PET-MAD-S 1.6 quenched them from the melt at a median rate of about 60 K/ps, with springs to keep hot anions from pairing. r²SCAN, in an earlier build of our DFT code, then aged each by keeping whichever of over 100 local disturbances lowered it, and r²SCAN+rVV10 relaxed it to zero stress. This record uses 2 of them.", "check_against_measurements": "This film and charge haven't been checked. In the method's main check, which it missed, singly charged ions' barriers in SiO₂ and As₂Se₃ were about a quarter too low. Six looser comparisons were from 56% too low to 31% too high, and four disputed or doubtful measurements were missed by factors of 2 to 9.", "known_errors": "Cells' barriers scatter by a median 21% of their mean. A missed chain leaves a barrier too high, and a missed site too low. Searched twice as hard from another seed, 11 barriers under 2.8 eV moved by a mean of 7% (37% at worst). Higher ones are usually too high: 11 moved by a mean of 12% (39% at worst), mostly downwards. The RPA, at r²SCAN's structures, differed from 113 full shells' barriers by a mean of 4%, and VASP's r²SCAN from 14 barriers by 1%. In cells four times as large, 9 barriers at charge +1 moved by a mean of 1.4%, and 3 other saddles weren't found again. Real films have rarer and deeper traps, and other defects, than a few small cells do.", "film_alone": {"atoms_in_a_cell": {"Nb": 30, "O": 75}, "density_g_per_cm3": 4.68, "r²SCAN_permittivity_at_Γ_as_a_median_of_three_cells": {"static": 28.26, "optical": 4.8}, "gap_at_Γ_eV": {"r²SCAN": 3.12, "r²SCAN+rVV10": 3.12, "PBEsol": 2.72, "HSE06": 4.12, "DD-PBE0": 4.53}}, "definitions": "A cell's barrier is the highest top on the lowest chain of hops found that takes the guest from its lowest site to a site at least 10 Å away, and counts from the lowest site. The search, in r²SCAN, pulled the guest from the low sites in many directions, ran elastic bands between some of them, converged the saddles that mattered, and relaxed to both sides of each. The other methods were run only at the first site and r²SCAN's one or two highest tops, so they can miss their own highest. It's that atom's own barrier, with no field and no other defect. The charge is the whole cell's, and the barrier has no correction for its images. The film's strain energy is that of its atoms as they stand, with the guest taken away, over the untouched film. Its lasting change compares the last site with the first, each emptied and relaxed. Two of the film's atoms count as bonded up to 0.33 Å over their covalent radii's sum, unless both are Si, Ge, B or P and they share two or more N, O or C neighbours. A bond is listed as broken or made only if their distance also changes by over 0.5 Å, and a metal's contacts with metals, Si or Ge aren't listed.", "this_charge's_mean_energy_over_the_stablest_at_mid-gap_eV": {"r²SCAN": 0.0, "HSE06": 0.0}, "mean_barrier_eV": {"r²SCAN": 1.93, "r²SCAN+rVV10": 1.93, "PBEsol": 1.63, "HSE06": 1.77, "DD-PBE0": 1.8}, "methods_spread_percent_of_r²SCAN's": 16, "methods_agree_on_the_cells'_order": true, "rates": {"about": "log₁₀ of the rate a second of such a move, from each method's mean barrier, with an assumed prefactor of 10¹³ a second, no field, and the film and the charge unchanged. An error of 0.2 eV is 1.5 powers of ten at 400 °C.", "100 °C": {"r²SCAN": -13.1, "r²SCAN+rVV10": -13.1, "PBEsol": -9.0, "HSE06": -10.9, "DD-PBE0": -11.3, "r²SCAN's_slowest_and_fastest_cells": [-15.9, -10.2]}, "400 °C": {"r²SCAN": -1.4, "r²SCAN+rVV10": -1.4, "PBEsol": 0.8, "HSE06": -0.3, "DD-PBE0": -0.5, "r²SCAN's_slowest_and_fastest_cells": [-3.0, 0.1]}}, "by_cell": {"cell 1": {"search": "163 pulls and 9 bands met 59 sites and 16 converged saddles, in 5,520 force calls, of which the last 4,268 gained little or nothing.", "barrier_eV": {"r²SCAN": 2.14, "r²SCAN+rVV10": 2.13, "PBEsol": 1.79, "HSE06": 2.02, "DD-PBE0": 2.05}, "r²SCAN": {"lowest_site": {"film's_bonds_changed": {"broken": {"Nb–O": 1}}, "neighbours_Å": "O 2.20, O 2.24, O 2.25, O 2.27, O 2.58", "guest's_Bader_charge_e": 1.41, "cell's_moment_μB": 0, "film's_strain_energy_eV": 1.39, "atoms_within_3.6_Å_of_the_guest_xyz": "O 1.13 -0.63 -1.78; O 0.44 1.95 -1.01; O -1.57 -1.40 0.80; O -0.76 0.78 1.99; O 1.57 -1.09 1.74; O -0.88 -2.43 -1.71; O 2.37 1.87 1.17; O 0.43 -3.23 0.44; Nb -2.42 -0.37 2.20; O -3.10 1.06 0.67; O 3.00 -1.52 -0.05; Nb 3.17 0.01 1.19; O 3.38 0.80 -0.65; Nb -1.77 -3.13 -0.16"}, "highest_top": {"distance_from_the_lowest_site_Å": 4.8, "film's_bonds_changed_since_then": {"made": {"Nb–O": 1}}, "neighbours_Å": "O 2.09, O 2.16, O 2.26, O 2.43, O 2.63", "guest's_Bader_charge_e": 1.34, "cell's_moment_μB": 0, "film's_strain_energy_eV": 1.93, "atoms_within_3.6_Å_of_the_guest_xyz": "O 0.16 2.01 0.56; O -0.39 -1.86 1.04; O 0.05 -1.44 -1.74; O 0.49 1.16 -2.07; O -0.82 0.64 2.41; O 1.47 -0.25 2.29; O -2.43 -0.94 -0.86; Nb -1.06 -2.52 -0.63; Nb -0.19 2.72 -1.28; Nb 1.02 1.64 2.35; O -2.12 1.98 -1.42; Nb 0.51 -0.31 -3.43; Nb 1.06 -2.13 2.57"}, "hops": [{"top_eV": 1.7, "neighbours_at_the_top_Å": "O 2.06, O 2.19, O 2.29, O 2.35", "next_site_eV": 0.73, "neighbours_there_Å": "O 2.22, O 2.27, O 2.29, O 2.32, O 2.44, O 2.46", "guest_moves_Å": 5.5, "film's_largest_move_Å": 0.8, "lesser_sites_passed": 3}, {"top_eV": 1.44, "neighbours_at_the_top_Å": "O 2.08, O 2.17, O 2.17, O 2.28, O 2.60", "next_site_eV": 0.37, "neighbours_there_Å": "O 2.20, O 2.26, O 2.29, O 2.34, O 2.36, O 2.39", "guest_moves_Å": 3.1, "film's_largest_move_Å": 0.8, "lesser_sites_passed": 1}, {"top_eV": 1.08, "neighbours_at_the_top_Å": "O 2.05, O 2.13, O 2.26, O 2.47, O 2.56", "next_site_eV": 0.84, "neighbours_there_Å": "O 2.20, O 2.23, O 2.33, O 2.37, O 2.53", "guest_moves_Å": 4.6, "film's_largest_move_Å": 0.3, "lesser_sites_passed": 2}, {"top_eV": 2.14, "neighbours_at_the_top_Å": "O 2.09, O 2.16, O 2.26, O 2.43, O 2.63", "next_site_eV": 1.01, "neighbours_there_Å": "O 2.13, O 2.21, O 2.24, O 2.36, O 2.44", "guest_moves_Å": 3.9, "film's_largest_move_Å": 0.7, "lesser_sites_passed": 1}, {"top_eV": 1.83, "neighbours_at_the_top_Å": "O 2.21, O 2.25, O 2.28, O 2.29, O 2.39, O 2.59, O 2.64", "next_site_eV": 0.9, "neighbours_there_Å": "O 2.30, O 2.31, O 2.33, O 2.33, O 2.42, O 2.59", "guest_moves_Å": 6.5, "film's_largest_move_Å": 1.0, "lesser_sites_passed": 3}], "film's_bonds_changed_at_the_end": {"broken": {"Nb–O": 2}, "made": {"Nb–O": 1}}, "lasting_change_in_the_film_eV": 0.0}}, "cell 2": {"search": "133 pulls and 11 bands met 43 sites and 14 converged saddles, in 4,617 force calls, of which the last 3,818 gained little or nothing.", "barrier_eV": {"r²SCAN": 1.72, "r²SCAN+rVV10": 1.73, "PBEsol": 1.48, "HSE06": 1.51, "DD-PBE0": 1.56}, "r²SCAN": {"lowest_site": {"film's_bonds_changed": {"broken": {"Nb–O": 2}, "made": {"Nb–O": 2}}, "neighbours_Å": "O 2.18, O 2.25, O 2.25, O 2.27, O 2.50", "guest's_Bader_charge_e": 1.41, "cell's_moment_μB": 0, "film's_strain_energy_eV": 1.74, "atoms_within_3.6_Å_of_the_guest_xyz": "O -0.80 1.44 1.43; O 0.61 -2.06 0.68; O -1.52 -0.42 -1.61; O 0.94 0.64 -1.97; O -1.34 -1.01 1.85; O -0.60 2.92 -0.73; O 1.73 2.53 1.07; Nb -0.20 -0.48 -3.30; Nb -0.14 3.25 1.24; Nb -1.41 0.51 3.15"}, "highest_top": {"distance_from_the_lowest_site_Å": 6.3, "film's_bonds_changed_since_then": {"broken": {"Nb–O": 2}, "made": {"Nb–O": 2}}, "neighbours_Å": "O 2.13, O 2.17, O 2.24, O 2.40, O 2.47, O 2.52", "guest's_Bader_charge_e": 1.34, "cell's_moment_μB": 0, "film's_strain_energy_eV": 1.86, "atoms_within_3.6_Å_of_the_guest_xyz": "O -1.87 0.74 0.70; O 1.92 0.29 -0.97; O 0.74 1.92 0.89; O 0.48 -1.87 -1.43; O -1.29 -1.83 1.04; O 1.28 -1.73 1.30; Nb 0.11 -2.79 0.11; O -0.32 0.54 -2.81; O -1.13 2.53 -1.01; Nb -1.08 2.63 1.03; Nb 1.51 -0.25 -2.72; Nb -2.97 -0.82 0.77; Nb 2.66 1.80 0.32; O -2.75 -1.55 -1.18; O 2.75 0.51 2.22"}, "hops": [{"top_eV": 1.72, "neighbours_at_the_top_Å": "O 2.13, O 2.17, O 2.24, O 2.40, O 2.47, O 2.52", "next_site_eV": 0.56, "neighbours_there_Å": "O 2.22, O 2.33, O 2.38, O 2.38, O 2.45, O 2.62, O 2.69", "guest_moves_Å": 7.9, "film's_largest_move_Å": 0.8, "lesser_sites_passed": 2}, {"top_eV": 1.61, "neighbours_at_the_top_Å": "O 2.25, O 2.29, O 2.30, O 2.50, O 2.51", "next_site_eV": 0.78, "neighbours_there_Å": "O 2.23, O 2.25, O 2.31, O 2.36, O 2.43, O 2.52", "guest_moves_Å": 4.0, "film's_largest_move_Å": 0.5}], "film's_bonds_changed_at_the_end": {"broken": {"Nb–O": 2}, "made": {"Nb–O": 2}}, "lasting_change_in_the_film_eV": 0.0}}}, "run_times": ["further relaxations at one charge, in r²SCAN at the searches' cutoff, in our DFT code, 2 runs (106 atoms): 77 to 80 s each on one H100.", "a stretch of the search for hops, in r²SCAN at the searches' cutoff, in our DFT code, 2 runs (106 atoms): 451 to 556 s each on one H100.", "bands that could complete a lower chain, in r²SCAN at the searches' cutoff, in our DFT code, 2 runs (106 atoms): 29 to 30 s each on one H100.", "single points in r²SCAN, with the search for lower states, in our DFT code, 5 runs (105 to 106 atoms): 221 to 881 s each on 8 vCPUs (AMD EPYC 9755).", "single points in r²SCAN, then r²SCAN+rVV10, then PBEsol, with the search for lower states, in our DFT code, 5 runs (106 atoms): 132 to 200 s each on 8 vCPUs (AMD EPYC 9755).", "single points in HSE06, then DD-PBE0, with the search for lower states, in our DFT code, 5 runs (106 atoms): 15 to 31 s each on one H100.", "relaxations of the film with the guest taken out, in r²SCAN at the searches' cutoff, in our DFT code, 2 runs (105 atoms): 299 to 336 s each on 4 vCPUs (AMD EPYC 9755)."]}